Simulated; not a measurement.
{"formula": "C19H14Cl2N2O", "space_group": "P-1", "property": "spin–orbit splittings at the band edges", "method": {"name": "r²SCAN with spin–orbit coupling", "program": "dft", "known_error": "In our tests on 11 semiconductors with no atom heavier than tellurium, r²SCAN's split-off energies were typically 5% under the measured ones (in Carrier and Wei, arXiv:cond-mat/0403409), while its gaps are usually too narrow, and its spin splittings have had only one test against measurement (Sakano et al., arXiv:1205.3005)."}, "notes": ["The bands, and so the gap, were made self-consistent with spin–orbit coupling, with no atom moved.", "The crystal has an inversion, which with time reversal keeps every level twofold, so no band's spins are split.", "Coordinates of k are in the reciprocal axes of the conventional cell."], "caution": "The crystal's structure or ground state is in some doubt; see the notes after the results.", "values": {"r²SCAN_gap_without_the_coupling_eV": 1.9, "r²SCAN_gap_with_the_coupling_eV": 1.9, "valence_top_at": "zone-boundary point k = (0, 0, 0.5)", "conduction_bottom_at": "zone-boundary point k = (0, 0.5, 0)", "valence_spin_splitting_meV": 0, "valence_spin_splitting_coefficient_α_eV_Å": 0, "conduction_spin_splitting_meV": 0, "conduction_spin_splitting_coefficient_α_eV_Å": 0}, "structure": {"cell": {"a": 8.81, "b": 9.039, "c": 11.282, "alpha": 64.97, "beta": 72.8, "gamma": 74.31}, "sites": [["C", "2i", 0.011, 0.2888, 0.1787], ["C", "2i", 0.001, 0.7326, 0.1446], ["C", "2i", 0.0596, 0.2654, 0.9635], ["C", "2i", 0.0504, 0.6984, 0.9273], ["C", "2i", 0.1125, 0.219, 0.746], ["C", "2i", 0.1202, 0.3299, 0.6137], ["C", "2i", 0.1743, 0.2473, 0.1773], ["C", "2i", 0.2011, 0.0592, 0.7727], ["C", "2i", 0.1971, 0.8224, 0.2768], ["C", "2i", 0.2119, 0.2801, 0.5098], ["C", "2i", 0.2255, 0.2246, 0.9627], ["C", "2i", 0.2406, 0.6994, 0.2225], ["C", "2i", 0.2802, 0.2156, 0.0686], ["C", "2i", 0.2924, 0.0092, 0.6683], ["C", "2i", 0.2909, 0.8317, 0.3515], ["C", "2i", 0.297, 0.1193, 0.5367], ["C", "2i", 0.3868, 0.5869, 0.2407], ["C", "2i", 0.4318, 0.7172, 0.3733], ["C", "2i", 0.479, 0.5973, 0.3181], ["H", "2i", 0.0528, 0.4544, 0.5931], ["H", "2i", 0.0903, 0.9143, 0.2572], ["H", "2i", 0.1949, 0.9726, 0.8754], ["H", "2i", 0.2183, 0.2382, 0.2605], ["H", "2i", 0.2185, 0.3668, 0.4074], ["H", "2i", 0.2182, 0.66, 1.0129], ["H", "2i", 0.2541, 0.9279, 0.3924], ["H", "2i", 0.3109, 0.1996, 0.8793], ["H", "2i", 0.3585, 0.8839, 0.6906], ["H", "2i", 0.3688, 0.0809, 0.455], ["H", "2i", 0.3816, 0.4733, 0.1195], ["H", "2i", 0.4104, 0.4904, 0.6667], ["H", "2i", 0.5064, 0.7223, 0.4321], ["H", "2i", 0.4454, 0.5817, 0.825], ["O", "2i", 0.2079, 0.6556, 0.9237], ["N", "2i", 0.1562, 0.6892, 0.1395], ["N", "2i", 0.4348, 0.4619, 0.1914], ["Cl", "2i", 0.1208, 0.6788, 0.6837], ["Cl", "2i", 0.4838, 0.157, 0.0715]], "relaxed_in": "r²SCAN+rVV10", "starting_structure": "a measured one from the Crystallography Open Database"}, "ground_state": {"method": "r²SCAN+rVV10", "program": "dft", "energy_above_hull_meV_per_atom": 275, "magnetic_order": "none"}, "notes_on_the_results": {"notes": ["Without the coupling, neither edge is a threefold level that lies clear of the other bands, so no split-off energy is given.", "The remaining notes are on the crystal's structure and ground state.", "Its volume ends 7% smaller than in the measured structure from which it began. The calculation leaves out thermal and zero-point expansion.", "In our tests on crystals of molecules, so narrow a gap in r²SCAN+rVV10 was typically 25 to 40% narrower than HSE06's, which may itself be too narrow."]}, "run_times": {"this_property": ["r²SCAN single point, 2 runs (76 atoms): 4 s (12 k-points) and 13 s (60 k-points) on 16 vCPUs (AMD EPYC).", "r²SCAN single point with band energies, 3 runs (76 atoms, 12 k-points): from 17 s to 35 s (both of those: bands at 30 k-points) on 16 vCPUs, summing to 76 s.", "r²SCAN+SOC single point with band energies (76 atoms, 12 k-points, with a search for the band edges over many further k-points): 25 s on 16 vCPUs (AMD EPYC).", "Together these used 31 vCPU-minutes."]}}